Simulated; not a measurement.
{"formula": "KCe2AgSe4", "space_group": "Cmcm", "property": "Bader charges", "method": {"name": "r²SCAN+rVV10, with Bader's analysis of the density", "program": "our DFT code", "known_error": "In our tests on over 100 crystals, our DFT code's and VASP's mean charges of an element differed by 0.01 e in the median, and by about 0.3 e at most, in perchlorates, where our DFT code's match a calculation with all the electrons."}, "notes": ["Sites are numbered by element in the order of the structure's list, and are given only where an element's atoms differ by 0.05 e or more.", "A Bader charge is not an oxidation state: in a salt it's usually smaller, and in an alloy it also counts how the atoms share the space.", "Our own script averages the atoms' charges, and gives any maximum of the density on a bond between two like atoms of a non-metal or metalloid to those atoms.", "The remaining notes are on the crystal's structure and ground state.", "r²SCAN leaves the 4f electron of trivalent Ce at the Fermi level, which can make an insulator a metal. A partly filled 4f shell has several states in r²SCAN, and a calculation can end in one that is up to 0.1 eV per atom above the lowest.", "Beside the open 4f shell of trivalent Ce, Eu or Yb, the gap in r²SCAN+rVV10 usually opens at the 4f levels, and was 4 to 8 times too narrow in our tests on five oxides.", "r²SCAN+rVV10 can choose the wrong magnetic order, or give one to a crystal that really has none."], "values": {"mean_charges_e": {"K": 0.83, "Ag": 0.16, "Ce": 1.8, "Se": -1.15}, "charges_of_unlike_sites_e": {"Se1": -1.28, "Se2": -1.02, "Se3": -1.15}, "mean_basin_volumes_Å3": {"K": 21.7, "Ag": 21.4, "Ce": 21.3, "Se": 36.1}}, "structure": {"cell": {"a": 4.323, "b": 14.289, "c": 14.896}, "sites": [["K", "4c", 0, 0.1175, 0.25], ["Ag", "4c", 0, 0.8438, 0.25], ["Ce", "8f", 0, 0.3674, 0.0657], ["Se", "4a", 0, 0, 0], ["Se", "4c", 0, 0.4479, 0.25], ["Se", "8f", 0, 0.2677, 0.6092]], "relaxed_in": "r²SCAN+rVV10", "starting_structure": "a calculated one from the Alexandria database"}, "ground_state": {"method": "r²SCAN+rVV10", "program": "our DFT code", "energy_above_hull_meV_per_atom": 0, "magnetic_order": "antiferromagnetic"}, "run_times": {"this_property": ["Our DFT code, r²SCAN+rVV10 single point with Bader charges (16 atoms, 96 k-points, spin-polarised): 2.7 min on 16 vCPUs (AMD EPYC)."]}}